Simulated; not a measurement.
{"material": "amorphous Ga₂Sn₂O₇ on 4H-SiC", "family": "amorphous insulators on GaN and silicon carbide", "design": {"channel": "4H-SiC", "host": "Sn", "guest": "Ga", "share": 0.5, "nitrogen": 0}, "what": "one cell of amorphous Ga₂Sn₂O₇", "formula": "Ga22Sn22O77", "method": "Quenched from the melt with the learned potential PET-MAD, which also gave the vibrations, and relaxed with its cell in r²SCAN (our DFT code). The gap with vibrations is from one snapshot, so its difference from the gap at rest is noisy. A gap is at Γ. It passes over one filled level for every 20 anions, and up to as many empty ones that are spread over fewer than ten atoms. The optical permittivity is from r²SCAN in VASP.", "check_against_measurements": {"summary": "Barriers for holes were compared with 18 photoemission values from three groups, mostly of simple oxides on GaN. A change of insulator within one group's values was 0.63 eV off, against 1.03 eV for predicting no change, but among the metal oxides alone it was hardly better than predicting no change. Barriers for electrons failed the same check (1.6 eV off, no better than no change), and oxynitrides, the interface's own dipole and the other properties are unchecked.", "properties": {"barrier for holes": {"bar": "missed, with an error in a change of 0.63 eV, where 0.5 was allowed and predicting no change gives 1.03", "least_change_taken_as_resolved": "0.65 eV"}}, "failed": {"barrier for electrons": "an error in a change of 1.63 eV, against a bar of 0.50 and 1.60 for predicting no change"}}, "known_limit": "Against 12 measured cases on GaN and SiC, ten of this method's conduction edges were within about 0.8 eV, as often high as low. MgO's was about 3 eV too low, and that of an oxide of Al and Ti 1.5 eV too high. So a change in the barrier for electrons between insulators was no better than predicting none.", "caveats": ["By our own rule, a cell is partly crystallised if its cations' strongest Bragg peak is over half a perfect crystal's. Glassy ones have 0.15 to 0.4 of it, and some lie between.", "The hybrid's gaps of these glasses can miss those of real films by about 2 eV either way. Silica's is 9.9 eV against a measured 8.9 (Afanas'ev and Stesmans, 2000), and MgO's barriers on GaN are 2.3 eV for holes and 0.1 for electrons, against a measured 1.2 and 2.8 (Supardan and colleagues, 2019)."], "quench_ps": 14.4, "partly_crystallised": false, "density_g_cm3": 5.857, "optical_permittivity_zz": 3.885, "gap_ev": {"r2scan": 1.767, "hse06": 2.839, "dielectric_dependent_pbe0": 3.645, "dielectric_dependent_pbe0_with_vibrations": 3.316}, "cations": {"Ga": {"anions_around": 4.682, "median_bond_angstrom": 1.892}, "Sn": {"anions_around": 5.818, "median_bond_angstrom": 2.079}}, "largest_force_left_ev_angstrom": 0.051, "structure_from_learned_potential": {"lattice_angstrom": [[11.536, 0.0, 0.0], [0.0, 11.536, 0.0], [0.0, 0.0, 11.536]], "sites_fractional": [["O", 0.7889, 0.3493, 0.1853], ["O", 0.2849, 0.4903, 0.9363], ["O", 0.1783, 0.6535, 0.0861], ["O", 0.532, 0.2094, 0.5474], ["Ga", 0.2228, 0.2494, 0.4533], ["O", 0.9615, 0.2232, 0.0035], ["Ga", 0.7885, 0.7077, 0.6919], ["O", 0.1278, 0.8574, 0.6301], ["Ga", 0.1652, 0.8593, 0.4679], ["O", 0.5649, 0.0945, 0.0885], ["O", 0.9658, 0.4917, 0.4412], ["O", 0.5539, 0.8629, 0.8807], ["Sn", 0.0366, 0.3497, 0.9119], ["O", 0.17, 0.8543, 0.1757], ["Ga", 0.4482, 0.3617, 0.5776], ["O", 0.9327, 0.4259, 0.8029], ["Ga", 0.8349, 0.7463, 0.1915], ["Ga", 0.4759, 0.7269, 0.8392], ["Ga", 0.6524, 0.1338, 0.4644], ["Ga", 0.4537, 0.2361, 0.3379], ["Sn", 0.2382, 0.8872, 0.7647], ["O", 0.3729, 0.712, 0.2378], ["Sn", 0.7336, 0.5084, 0.5201], ["Sn", 0.6844, 0.8324, 0.4706], ["O", 0.1728, 0.3092, 0.028], ["Ga", 0.3534, 0.5614, 0.3021], ["Sn", 0.3199, 0.333, 0.8639], ["O", 0.7511, 0.9675, 0.8922], ["Ga", 0.9414, 0.8982, 0.5739], ["O", 0.5418, 0.5815, 0.8733], ["O", 0.6155, 0.3689, 0.774], ["Sn", 0.6341, 0.9407, 0.0338], ["O", 0.5872, 0.9856, 0.5034], ["O", 0.9747, 0.0866, 0.2206], ["O", 0.1023, 0.7214, 0.4071], ["O", 0.933, 0.7388, 0.6123], ["Sn", 0.3541, 0.6431, 0.6124], ["Ga", 0.9729, 0.3291, 0.5224], ["O", 0.3123, 0.5568, 0.4573], ["O", 0.9619, 0.9773, 0.9625], ["O", 0.9803, 0.769, 0.0405], ["O", 0.1609, 0.2983, 0.7949], ["Sn", 0.4505, 0.5272, 0.0116], ["Sn", 0.9048, 0.0774, 0.384], ["O", 0.8484, 0.7229, 0.837], ["O", 0.5188, 0.5485, 0.3286], ["O", 0.7995, 0.1325, 0.5315], ["O", 0.108, 0.7473, 0.831], ["O", 0.8325, 0.9156, 0.4514], ["O", 0.3164, 0.7872, 0.5175], ["O", 0.5262, 0.7973, 0.4025], ["Ga", 0.1504, 0.168, 0.6937], ["Sn", 0.1351, 0.5439, 0.4593], ["O", 0.9136, 0.9778, 0.7062], ["O", 0.589, 0.0809, 0.7599], ["O", 0.8253, 0.3699, 0.5851], ["O", 0.3918, 0.482, 0.6808], ["O", 0.7136, 0.7487, 0.2943], ["O", 0.3308, 0.743, 0.7609], ["O", 0.9298, 0.6079, 0.2169], ["Sn", 0.4189, 0.9238, 0.4666], ["Sn", 0.1864, 0.4708, 0.1021], ["O", 0.1748, 0.1835, 0.3158], ["O", 0.3798, 0.9645, 0.6453], ["Sn", 0.6284, 0.438, 0.2387], ["O", 0.7352, 0.0916, 0.3212], ["Ga", 0.4631, 0.2211, 0.0576], ["O", 0.3544, 0.4761, 0.1614], ["O", 0.7641, 0.8237, 0.0676], ["O", 0.0494, 0.371, 0.1942], ["O", 0.1511, 0.0804, 0.0953], ["O", 0.0062, 0.2066, 0.6311], ["O", 0.266, 0.9388, 0.3727], ["O", 0.3515, 0.9884, 0.1153], ["O", 0.5745, 0.4596, 0.5562], ["O", 0.8256, 0.1981, 0.8065], ["Ga", 0.0634, 0.2151, 0.1452], ["Sn", 0.082, 0.7059, 0.2322], ["Ga", 0.0713, 0.6656, 0.9599], ["Sn", 0.2859, 0.0685, 0.2512], ["O", 0.7796, 0.0797, 0.0775], ["O", 0.3764, 0.2191, 0.1961], ["O", 0.7403, 0.6774, 0.5225], ["Ga", 0.8653, 0.8411, 0.9347], ["Sn", 0.4518, 0.1179, 0.6722], ["O", 0.358, 0.1684, 0.9388], ["Ga", 0.648, 0.9377, 0.7692], ["O", 0.9549, 0.8414, 0.2465], ["O", 0.3909, 0.2711, 0.715], ["Ga", 0.8728, 0.1227, 0.6725], ["O", 0.7015, 0.8432, 0.6559], ["O", 0.2695, 0.8956, 0.9383], ["O", 0.0484, 0.5077, 0.9877], ["Ga", 0.259, 0.0512, 0.9745], ["Sn", 0.0254, 0.9451, 0.1211], ["O", 0.9324, 0.2601, 0.3823], ["Ga", 0.0672, 0.7091, 0.6857], ["O", 0.1643, 0.602, 0.6225], ["O", 0.5859, 0.3126, 0.1247], ["Sn", 0.7802, 0.3722, 0.7585], ["O", 0.1908, 0.0531, 0.8021], ["O", 0.461, 0.3571, 0.9621], ["O", 0.3664, 0.3276, 0.4361], ["O", 0.5252, 0.8433, 0.1322], ["Sn", 0.3321, 0.814, 0.0953], ["O", 0.425, 0.0793, 0.3669], ["O", 0.739, 0.5491, 0.6996], ["O", 0.6077, 0.2744, 0.3391], ["Ga", 0.5631, 0.5191, 0.7237], ["O", 0.7544, 0.4874, 0.3505], ["Sn", 0.5524, 0.7103, 0.2434], ["Ga", 0.8587, 0.1048, 0.9411], ["O", 0.0363, 0.9828, 0.4673], ["O", 0.2515, 0.1512, 0.5743], ["O", 0.5917, 0.5706, 0.1215], ["Sn", 0.912, 0.4296, 0.2824], ["O", 0.4016, 0.6975, 0.9906], ["O", 0.1334, 0.3696, 0.508], ["O", 0.1721, 0.5481, 0.2798], ["O", 0.5187, 0.6756, 0.674], ["Sn", 0.6997, 0.1898, 0.1803]]}, "structure_after_r2scan": {"lattice_angstrom": [[11.849, 0.008, -0.036], [0.008, 11.227, 0.23], [-0.036, 0.23, 11.467]], "sites_fractional": [["O", 0.7846, 0.3524, 0.1843], ["O", 0.2883, 0.4919, 0.9398], ["O", 0.1851, 0.6599, 0.083], ["O", 0.5348, 0.2101, 0.5486], ["Ga", 0.2169, 0.2466, 0.4434], ["O", 0.964, 0.2264, 0.0037], ["Ga", 0.7997, 0.701, 0.6972], ["O", 0.1282, 0.8599, 0.6254], ["Ga", 0.1606, 0.8657, 0.4639], ["O", 0.5741, 0.0991, 0.0663], ["O", 0.9695, 0.4925, 0.4421], ["O", 0.56, 0.8639, 0.8764], ["Sn", 0.0459, 0.3515, 0.9105], ["O", 0.1629, 0.8549, 0.1847], ["Ga", 0.4438, 0.3557, 0.572], ["O", 0.9351, 0.4268, 0.8039], ["Ga", 0.8282, 0.7465, 0.2068], ["Ga", 0.4754, 0.7313, 0.8382], ["Ga", 0.6514, 0.1402, 0.4612], ["Ga", 0.4504, 0.238, 0.33], ["Sn", 0.2325, 0.8879, 0.7635], ["O", 0.3736, 0.7165, 0.24], ["Sn", 0.722, 0.5046, 0.5232], ["Sn", 0.6787, 0.8308, 0.4736], ["O", 0.1699, 0.3076, 0.0383], ["Ga", 0.3548, 0.561, 0.3077], ["Sn", 0.3303, 0.349, 0.8412], ["O", 0.7595, 0.9592, 0.894], ["Ga", 0.9358, 0.895, 0.5678], ["O", 0.5409, 0.5827, 0.877], ["O", 0.6233, 0.3619, 0.7837], ["Sn", 0.6417, 0.9352, 0.0294], ["O", 0.5863, 0.9867, 0.507], ["O", 0.975, 0.0926, 0.2213], ["O", 0.1016, 0.7221, 0.4076], ["O", 0.936, 0.7312, 0.6108], ["Sn", 0.3495, 0.6408, 0.6185], ["Ga", 0.9713, 0.3348, 0.5255], ["O", 0.3127, 0.5529, 0.464], ["O", 0.964, 0.9773, 0.9629], ["O", 0.9909, 0.7673, 0.0461], ["O", 0.1676, 0.3075, 0.7925], ["Sn", 0.4504, 0.5271, 0.0166], ["Sn", 0.8958, 0.0794, 0.3804], ["O", 0.8651, 0.7166, 0.8405], ["O", 0.517, 0.5464, 0.3327], ["O", 0.7957, 0.1344, 0.529], ["O", 0.1109, 0.7518, 0.8244], ["O", 0.8248, 0.9143, 0.4481], ["O", 0.313, 0.7891, 0.5201], ["O", 0.5223, 0.7971, 0.4077], ["Ga", 0.1503, 0.1771, 0.6892], ["Sn", 0.1372, 0.5432, 0.4606], ["O", 0.9071, 0.9703, 0.7008], ["O", 0.6134, 0.0829, 0.7583], ["O", 0.8228, 0.3719, 0.5897], ["O", 0.3868, 0.47, 0.6963], ["O", 0.7068, 0.7485, 0.3025], ["O", 0.3306, 0.7435, 0.7651], ["O", 0.9242, 0.6074, 0.2221], ["Sn", 0.4165, 0.9253, 0.469], ["Sn", 0.1911, 0.4708, 0.1034], ["O", 0.1803, 0.1924, 0.2975], ["O", 0.3835, 0.9668, 0.6479], ["Sn", 0.6281, 0.4377, 0.2425], ["O", 0.7313, 0.1003, 0.3162], ["Ga", 0.4637, 0.2189, 0.0457], ["O", 0.3539, 0.4756, 0.1673], ["O", 0.7684, 0.8109, 0.0692], ["O", 0.0441, 0.3794, 0.1962], ["O", 0.1518, 0.0793, 0.0935], ["O", 0.0013, 0.2133, 0.6403], ["O", 0.2628, 0.9471, 0.3743], ["O", 0.35, 0.9802, 0.1108], ["O", 0.5655, 0.4608, 0.566], ["O", 0.8259, 0.1938, 0.8061], ["Ga", 0.0703, 0.2209, 0.1537], ["Sn", 0.0735, 0.7044, 0.2311], ["Ga", 0.0756, 0.6714, 0.957], ["Sn", 0.2881, 0.0678, 0.2412], ["O", 0.784, 0.0746, 0.078], ["O", 0.3809, 0.2175, 0.1853], ["O", 0.7468, 0.6745, 0.522], ["Ga", 0.8709, 0.8339, 0.9411], ["Sn", 0.4732, 0.1096, 0.6799], ["O", 0.3549, 0.1721, 0.931], ["Ga", 0.6645, 0.932, 0.7692], ["O", 0.9489, 0.843, 0.2477], ["O", 0.3827, 0.2537, 0.7014], ["Ga", 0.8712, 0.1224, 0.6705], ["O", 0.7046, 0.8322, 0.659], ["O", 0.2567, 0.8931, 0.9391], ["O", 0.0581, 0.511, 0.9844], ["Ga", 0.253, 0.0554, 0.9676], ["Sn", 0.025, 0.9513, 0.1244], ["O", 0.9318, 0.2629, 0.3856], ["Ga", 0.07, 0.7073, 0.6814], ["O", 0.1669, 0.5969, 0.6265], ["O", 0.5815, 0.3157, 0.1256], ["Sn", 0.7845, 0.3721, 0.7661], ["O", 0.1857, 0.056, 0.801], ["O", 0.4642, 0.3603, 0.9512], ["O", 0.3617, 0.3228, 0.4309], ["O", 0.5395, 0.8561, 0.1409], ["Sn", 0.3117, 0.8049, 0.0927], ["O", 0.4275, 0.0757, 0.3593], ["O", 0.7338, 0.5482, 0.7075], ["O", 0.5984, 0.2809, 0.3466], ["Ga", 0.5655, 0.5152, 0.7324], ["O", 0.752, 0.4828, 0.3551], ["Sn", 0.549, 0.7146, 0.2463], ["Ga", 0.8656, 0.1075, 0.9437], ["O", 0.0271, 0.9819, 0.4597], ["O", 0.2257, 0.1371, 0.5612], ["O", 0.5879, 0.5739, 0.1244], ["Sn", 0.9081, 0.4275, 0.2849], ["O", 0.4094, 0.7044, 0.9965], ["O", 0.1341, 0.3659, 0.5081], ["O", 0.1743, 0.5507, 0.2809], ["O", 0.5106, 0.6718, 0.672], ["Sn", 0.6995, 0.1914, 0.165]]}, "run_times": ["r²SCAN and HSE06 on the channel's crystal in our DFT code (8 atoms): 8 s on 16 vCPUs (Intel Xeon).", "melt, quench and vibrations of the glass with PET-MAD, 6 runs (121 atoms): 1,995 to 3,324 s each on 4 vCPUs (AMD EPYC).", "r²SCAN relaxation of the glass in our DFT code, 6 runs (121 atoms): 168 to 764 s each on 16 vCPUs (AMD EPYC, Intel Xeon).", "levels of the glass in our DFT code, once with HSE06 and twice with dielectric-dependent PBE0, 6 runs (121 atoms): 390 to 684 s each on 16 vCPUs (AMD EPYC, Intel Xeon).", "melt and quench of the insulator on the channel with PET-MAD, 10 runs (290 atoms): 951 to 1,818 s each on 16 vCPUs (AMD EPYC, Intel Xeon).", "r²SCAN relaxation of the stack in our DFT code, 10 runs (386 atoms): 301 to 1,641 s each on 16 vCPUs (AMD EPYC, Intel Xeon)."]}